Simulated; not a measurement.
{"formula": "Sr8Bi4H2O", "space_group": "I4/mmm", "property": "electric field gradients and quadrupole couplings", "method": {"name": "r²SCAN+rVV10", "program": "dft", "known_error": "In our tests on 74 crystals, 83 quadrupole couplings of various elements lay typically 10% from the measured ones, and within 25% four times in five, though small ones can be far off."}, "notes": ["The gradients are for atoms at rest. Vzz is the tensor's principal value of largest size. A coupling is the size of eQVzz/h, for the isotope's tabulated quadrupole moment Q (Stone, IAEA, INDC(NDS)-0833, 2021, and for Bi arXiv:2503.19488). A site's number counts its element's sites in the structure's order. The gradients are calculated with harder PAW data than usual, which can change the gradients at elements other than Bi by about a tenth.", "Spin–orbit coupling is left out, which can move the gradients at and beside Bi. In our tests it moved some heavy elements' by next to nothing, and Bi's in Bi₂Se₃ by over half.", "Our tests had no ²H. Where water or a CH₃, NH₃ or NH₄ group turns, a measured coupling is an average, and can be far smaller.", "The remaining notes are on the crystal's structure and ground state.", "Without spin–orbit coupling, the gap in r²SCAN+rVV10 of a compound of Pb, Bi or Po can be far wider than the real one, as it is in PbTe and Bi₂Te₃.", "With spin–orbit coupling a gap in r²SCAN+rVV10 is usually too narrow, so it needn't be nearer the real one than the gap without."], "values": {"sites": {"Sr1": {"Vzz_1e21_V_per_m2": -12.0, "asymmetry": 0.25, "isotope": "87Sr", "quadrupole_coupling_size_MHz": 88.6, "highest_NQR_line_MHz": 14.7}, "Sr2": {"Vzz_1e21_V_per_m2": -4.18, "asymmetry": 0.0, "isotope": "87Sr", "quadrupole_coupling_size_MHz": 30.8, "highest_NQR_line_MHz": 5.13}, "Sr3": {"Vzz_1e21_V_per_m2": 0.2, "asymmetry": 0.0, "isotope": "87Sr", "quadrupole_coupling_size_MHz": 1.49, "highest_NQR_line_MHz": 0.249}, "Sr4": {"Vzz_1e21_V_per_m2": -3.54, "asymmetry": 0.0, "isotope": "87Sr", "quadrupole_coupling_size_MHz": 26.1, "highest_NQR_line_MHz": 4.35}, "Bi1": {"Vzz_1e21_V_per_m2": -0.78, "asymmetry": 0.0, "Vzz_axis": "along c (along its bonds to H and Sr)", "isotope": "209Bi", "quadrupole_coupling_size_MHz": 7.95, "highest_NQR_line_MHz": 1.33}, "Bi2": {"Vzz_1e21_V_per_m2": -5.93, "asymmetry": 0.0, "Vzz_axis": "along c (towards a neighbouring Sr)", "isotope": "209Bi", "quadrupole_coupling_size_MHz": 60.5, "highest_NQR_line_MHz": 10.1}, "O": {"Vzz_1e21_V_per_m2": 4.58, "asymmetry": 0.0, "isotope": "17O", "quadrupole_coupling_size_MHz": 2.84, "highest_NQR_line_MHz": 0.851}, "H": {"Vzz_1e21_V_per_m2": -0.026, "asymmetry": 0.0, "isotope": "2H", "quadrupole_coupling_size_MHz": 0.0018, "highest_NQR_line_MHz": 0.0013}}}, "structure": {"cell": {"a": 4.951, "c": 36.066}, "sites": [["Sr", "4c", 0, 0.5, 0], ["Sr", "4d", 0, 0.5, 0.25], ["Sr", "4e", 0, 0, 0.0827], ["Sr", "4e", 0, 0, 0.3396], ["Bi", "4e", 0, 0, 0.1788], ["Bi", "4e", 0, 0, 0.4326], ["O", "2a", 0, 0, 0], ["H", "4e", 0, 0, 0.2714]], "relaxed_in": "r²SCAN+rVV10", "starting_structure": "a calculated one, made by putting other elements into a structure from the Materials Project or the Crystallography Open Database and relaxing it with the learned potential PET-OMat"}, "ground_state": {"method": "r²SCAN+rVV10", "program": "dft", "energy_above_hull_meV_per_atom": 3, "magnetic_order": "none"}, "notes_on_the_results": {"notes": ["By Löwdin's projections, Bi1's p orbital along the axis of Vzz holds 1.32 electrons, and the two across it 1.33 each on average; Bi2's p orbital along the axis of Vzz holds 1.34 electrons, and the two across it 1.33 each on average. These counts move charge from anions to cations, so they compare only between sites with like neighbours, and to about 0.03 electron. In our tests an imbalance of under 0.2 electron followed the gradient poorly."]}, "run_times": {"this_property": ["r²SCAN+rVV10 single point with electric field gradients (15 atoms, 81 k-points, 800 eV cutoff): 1.8 min on 4 vCPUs (Intel Xeon).", "r²SCAN+rVV10 single point (15 atoms, 81 k-points): 63 s on 4 vCPUs (Intel Xeon).", "Together these used 11 vCPU-minutes."]}}